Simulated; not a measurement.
{"material": "perovskite SrTiO₃ with 1 La for Sr and 1 Al for Ti in 8 formula units, with its cations in a quasi-random order, stress-free", "wanted": "its permittivity, soft modes and gap, as a capacitor's dielectric", "series": ["perovskite SrTiO₃ with n times 1 La for Sr and 1 Al for Ti, with its cations in a quasi-random order, stress-free: the share changes", "perovskite SrTiO₃ with 1 M for Sr and 1 Al for Ti in 8 formula units, with its cations in a quasi-random order, stress-free: M changes", "perovskite SrTiO₃ with 1 La for Sr and 1 M for Ti in 8 formula units, with its cations in a quasi-random order, stress-free: M changes", "perovskite SrTiO₃ with 1 La for Sr in 8 formula units, made neutral, with its cations in a quasi-random order, stress-free: what makes it neutral changes", "perovskite ATiO₃ with 1 La for A and 1 Al for Ti in 8 formula units, with its cations in a quasi-random order, stress-free: A changes"], "method": "Plane-wave PAW DFT in VASP 6.6.1 (a patched build, r10), at 0 K and without spin, in a neutral periodic cell, Sr₇LaTi₇AlO₂₄. It has a cutoff of 600 eV, mostly the GW potentials, a correction for Pulay stress, and 8 k-points, moved a quarter of a step off Γ. Its cations' order is the one in that cell whose pair correlations are nearest to a random alloy's. The learned potential PET-MAD searched for distortions from 34 shaken starts, and PBEsol relaxed its lowest 2 minima and went on from the lowest. Each functional relaxed the atoms and the lattice itself, and went on downhill wherever a vibration at Γ was unstable, alone or with a strain, whose stiffness was taken from the learned potential. So only distortions with this cell's period were tried. Force constants are by central differences: along all 117 directions in PBEsol, and along the soft and polar ones (20 in r²SCAN+rVV10 and 22 in the LDA) in the others, with PBEsol's between the rest. Optical permittivities and Born charges are by perturbation theory, which VASP doesn't have for meta-GGAs. So each permittivity that is labelled r²SCAN+rVV10 has that functional's structure and forces, but PBEsol's optical part and Born charges on that structure. For fields of 1 MV/cm, the atoms are relaxed at fixed strain under the field's forces on their zero-field Born charges, with the symmetry that the field leaves. Gaps are on a finer mesh through Γ. A hybrid's is for the r²SCAN+rVV10 structure, as PBEsol's gap there plus the hybrid's change from it on a coarse mesh. The dielectric-dependent hybrid is PBE0 with its share of exact exchange set to 1 over PBEsol's mean optical permittivity there.", "definitions": "Permittivities are relative and at fixed strain, for one domain with classical ions at 0 K, and have no part from moving walls, hopping defects or carriers. a, b and c are the conventional axes of the ideal perovskite structure, as this cell deforms them. Where it shears them, values along a, b and c are along the three perpendicular directions that lie nearest to them. A mean is a third of the trace. A numerical range is for every force constant being 0.1 eV/Å² stiffer or softer, and a permittivity is given as over a value where a direction that carries a dipole is too flat to resolve. The permittivity between two fields is the change in electric displacement over the change in field, each applied to the relaxed cell. An axis's soft mode is the lowest transverse vibration that gives at least a tenth of the ions' permittivity along it, or else the one that gives most. Where several give about a tenth, a slight change in the forces can change which that is. A negative frequency is an imaginary one. A polar distortion is one that allows a polarisation which the ions on their ideal sites wouldn't, and may be only a dopant's off-centring. Shifts are from the nearest ideal sites, less the anions' mean shift. Their polarisation has no part from the electrons, and includes that of the atoms that move around a dopant or vacancy, which isn't ferroelectricity. Space groups hold within 0.012 Å, and coordinations are Hoppe's effective ones. A cell's framework is the bonds of the cations on Ti's sites, up to 1.3 times each one's mean length. The cell counts as its phase while it keeps most of the ideal framework's bonds, gains few others, and keeps roughly its shape, so it may be tilted, distorted, or rebuilt around a dopant.", "known_errors": ["Against measurements, where the first method is judged by marks that were set beforehand. In these checks alone, a cell with any polar distortion counts as having a 1/ε of 0, since none of the measured crystals is ferroelectric.", "1/ε of titanates and KTaO₃ at room temperature, in r²SCAN+rVV10, PBEsol and the LDA: 5 values are off by a mean 46%, 61% and 32%, or with signs −43%, −61% and −12% (mark 20%). That misses. Scored again afterwards, with each polar cell's own permittivity: 5 values are off by a mean 36%, 42% and 32%, or with signs −33%, −41% and −12%.", "1/ε of rutile, titanates and BaZrO₃ under 50 K, in r²SCAN+rVV10, PBEsol and the LDA: 6 values are off by a mean 32%, 49% and 31%, or with signs −27%, −49% and −2.7% (mark 20%). That misses.", "1/ε between undoped oxides or their axes, in r²SCAN+rVV10, PBEsol and the LDA: 20 changes are off by 23%, 24% and 26% of their mean size (mark 50%); the sign is right in 20, 20 and 20 of 20 (mark 80%). That passes. Scored again afterwards, with each polar cell's own permittivity: 20 changes are off by 24%, 26% and 26% of their mean size; the sign is right in 20, 19 and 20 of 20.", "1/ε with doping or alloying, in rutile, perovskites and MgO, where Al in rutile has only a sign, in r²SCAN+rVV10, PBEsol and the LDA: 7 changes are off by 132%, 122% and 136% of their mean size (mark 50%); the sign is right in 8, 5 and 7 of 10 (mark 80%). That misses. Scored again afterwards, with each polar cell's own permittivity: 7 changes are off by 62%, 72% and 63% of their mean size; the sign is right in 8, 6 and 7 of 10.", "Whether a crystal, alloy or strained film is ferroelectric when cold, in r²SCAN+rVV10, PBEsol and the LDA: it's right in 17, 15 and 17 of 19 (mark 80%). That passes.", "SrTiO₃'s permittivity between ±1 MV/cm at room temperature, from a fit that is probably extrapolated, and which of two directions in rutile a field lowers more, in r²SCAN+rVV10, PBEsol and the LDA: 1 value is off by 39%, 54% and 17%, or with signs 39%, 54% and 17% (mark 30%); the sign is right in 1, 1 and 1 of 1 (mark 100%). That misses.", "Undoped oxides' soft modes at room temperature, in r²SCAN+rVV10, PBEsol and the LDA: 11 values are off by a mean 17%, 27% and 15%, or with signs −14%, −27% and −9% (mark 15%). That misses.", "Undoped oxides' lattice constants at room temperature, in r²SCAN+rVV10, PBEsol and the LDA: 12 values are off by a mean 0.2%, 0.3% and 1.2%, or with signs −0.2%, −0.3% and −1.2% (mark 0.5%). That passes.", "Undoped oxides' optical permittivity, which for the first method is PBEsol's on its structure, in r²SCAN+rVV10, PBEsol and the LDA: 7 values are off by a mean 15%, 16% and 15%, or with signs 15%, 16% and 15% (mark 10%). That misses.", "Undoped oxides' gaps, mostly optical ones, in HSE06, the dielectric-dependent hybrid, r²SCAN+rVV10, PBEsol and the LDA: 18 values are off by a mean 8%, 6%, 29%, 42% and 40%, or with signs −2.6%, 3.0%, −29%, −42% and −40% (mark 10%); 11 changes are off by 38%, 20%, 38%, 48% and 43% of their mean size (mark 50%); the sign is right in 10, 11, 10, 9 and 10 of 11 (mark 80%). That passes.", "Undoped SrTiO₃ is slightly ferroelectric here in r²SCAN+rVV10 and PBEsol, but not in the LDA, so a change that undoes this can raise its permittivity. The real crystal isn't polar even when cold, because of its ions' quantum motion, which is left out here.", "A ferroelectric cell's permittivity is that of one frozen domain. So a dopant or strain that makes it more polar can lower it here, and yet raise it at room temperature, by bringing the Curie point nearer. No such permittivity has a check against measurements.", "A finer k-mesh moved a soft mode's force constant by up to 0.1 eV/Å² in rutile, anatase and SrTiO₃, which is about 3% of a permittivity of 100, and 30% of one of 1,000. Equivalent axes can differ by as much. Four cases were repeated whole on finer meshes, which moved their gaps by under 1%.", "In the first 63 repeats in Quantum ESPRESSO, with other potentials, PBEsol's 1/ε differed by a median 3%. Soft crystals differed more: KTaO₃'s permittivity was about 330 here and 2,500 there, and BaO's 109 and 75.", "A doped cell is one arrangement, and not an average over them. So the arrangement, and the cell's shape, can decide the sign of a change, and of a trend with the share.", "The learned potential slightly favours polar forms. Of the first 135 cells that were searched again from another seed, two ended lower, by 1 and 4 meV per formula unit. "], "doubts": ["Some of these results are doubtful; see the notes after them."], "static_permittivity_along_a_b_c": {"r²SCAN+rVV10": [322, 301, 224], "PBEsol": [248, 286, 328], "LDA": [238, 193, 156]}, "mean_static_permittivity": {"r²SCAN+rVV10": 282, "PBEsol": 287, "LDA": 196}, "principal_static_permittivities": {"r²SCAN+rVV10": [215, 247, 385], "PBEsol": [183, 273, 405], "LDA": [141, 167, 278]}, "optical_permittivity_along_a_b_c": {"PBEsol on the r²SCAN+rVV10 structure": [6.01, 6.0, 5.95], "PBEsol": [5.98, 5.97, 5.93], "LDA": [6.02, 5.99, 5.94]}, "along c (the most polarisable axis in PBEsol)": {"static_permittivity's_numerical_range": {"r²SCAN+rVV10": [202, 253], "PBEsol": [279, 401], "LDA": [144, 171]}, "permittivity_between_fields_of_±1_MV_per_cm": {"r²SCAN+rVV10": 138, "PBEsol": 154, "LDA": 120}, "polarisation_gained_in_each_field_uC_per_cm2": {"r²SCAN+rVV10": [12.63, 11.63], "PBEsol": [14.47, 12.65], "LDA": [10.71, 10.31]}, "energy_stored_in_each_field_J_per_cm3": {"r²SCAN+rVV10": [5.13, 4.83], "PBEsol": [5.27, 4.93], "LDA": [4.76, 4.6]}}, "soft_mode_along_a_b_c_per_cm": {"r²SCAN+rVV10": [67, 67, 67], "PBEsol": [51, 51, 63], "LDA": [74, 74, 74]}, "its_share_of_the_ions'_permittivity": {"r²SCAN+rVV10": [0.48, 0.4, 0.1], "PBEsol": [0.14, 0.12, 0.64], "LDA": [0.61, 0.33, 0.16]}, "the_cell's_lowest_and_highest_optical_vibration_per_cm": {"PBEsol": [38, 816]}, "gap_eV": {"r²SCAN+rVV10": 2.31, "PBEsol": 1.99, "LDA": 1.96, "HSE06": 3.44, "dielectric-dependent hybrid": 3.43}, "dielectric-dependent_hybrid's_share_of_exact_exchange": 0.167, "space_group": {"r²SCAN+rVV10": "P1, with a polar distortion", "PBEsol": "P1, with a polar distortion", "LDA": "P1, with a polar distortion"}, "a_b_c_A": {"r²SCAN+rVV10": [3.884, 3.884, 3.877], "PBEsol": [3.879, 3.878, 3.869], "LDA": [3.843, 3.843, 3.837]}, "angles_deg": {"r²SCAN+rVV10": [90.0, 89.9, 90.1], "PBEsol": [89.9, 89.9, 90.1], "LDA": [89.9, 89.9, 90.2]}, "volume_per_formula_unit_A3": {"r²SCAN+rVV10": 58.48, "PBEsol": 58.22, "LDA": 56.66}, "mean_polar_shift_of_Ti_along_a_b_c_A": {"r²SCAN+rVV10": [0.007, -0.005, 0.0], "PBEsol": [0.019, -0.015, -0.002], "LDA": [0.004, -0.005, 0.001]}, "polarisation_of_the_ions'_shifts_by_formal_charges_uC_per_cm2": {"r²SCAN+rVV10": 1.7, "PBEsol": 3.9, "LDA": 1.5}, "mean_angle_at_the_anions_that_join_octahedra_deg": {"r²SCAN+rVV10": 171.6, "PBEsol": 169.8, "LDA": 169.4}, "what_explains_them_in_r²SCAN+rVV10": {"by_element": {"Sr": {"mean_bond_A": 2.726, "shortest_bond_A": 2.582, "coordination": 11.4, "largest_shift_A": 0.07, "mean_PBEsol_born_charge_along_a_b_c_e": [2.57, 2.57, 2.57]}, "La": {"mean_bond_A": 2.667, "shortest_bond_A": 2.555, "coordination": 11.0, "largest_shift_A": 0.11, "mean_PBEsol_born_charge_along_a_b_c_e": [4.3, 4.23, 4.03]}, "Ti": {"mean_bond_A": 1.949, "shortest_bond_A": 1.923, "coordination": 6.0, "largest_shift_A": 0.03, "mean_PBEsol_born_charge_along_a_b_c_e": [6.93, 6.9, 6.83]}, "Al": {"mean_bond_A": 1.93, "shortest_bond_A": 1.927, "coordination": 6.0, "largest_shift_A": 0.01, "mean_PBEsol_born_charge_along_a_b_c_e": [3.95, 3.96, 3.99]}, "O": {"largest_shift_A": 0.28, "mean_PBEsol_born_charge_along_a_b_c_e": [-3.11, -3.11, -3.08]}}, "framework's_bonds": {"ideal": 48, "lost": 0, "new": 0}, "valence_edge": {"over_the_mean_potential_at_the_oxygen_cores_eV": 122.23, "elements'_shares": {"O": 0.97}}, "conduction_edge": {"over_the_mean_potential_at_the_oxygen_cores_eV": 124.54, "elements'_shares": {"Ti": 0.94}}}, "changes": {"from": "perovskite SrTiO₃, stress-free", "1000 over the mean static permittivity": {"r²SCAN+rVV10": 2.0, "PBEsol": 0.4, "LDA": 3.6, "methods_agree_on_the_sign": "yes"}, "the permittivity between fields of ±1 MV/cm along the most polarisable axis": {"r²SCAN+rVV10": -101.0, "PBEsol": -113.0, "LDA": -75.0, "methods_agree_on_the_sign": "yes"}, "the gap, in eV": {"r²SCAN+rVV10": -0.07, "PBEsol": -0.13, "LDA": -0.02, "HSE06": -0.05, "dielectric-dependent hybrid": 0.01, "methods_agree_on_the_sign": "too close to tell"}}, "r²SCAN+rVV10_structure": {"cell_A": [[7.767, -0.006, 0.005], [-0.006, 7.768, 0.003], [0.005, 0.003, 7.754]], "fractional_positions": {"Sr": "0.0058 0.9954 0.0029; 0.0043 0.5033 0.0050; 0.0027 0.5021 0.4976; 0.4986 0.9970 0.0036; 0.4969 0.9961 0.4955; 0.4955 0.5053 0.0035; 0.4933 0.5054 0.4965", "La": "0.0072 0.9915 0.4929", "Ti": "0.2513 0.2526 0.2490; 0.2525 0.2505 0.7505; 0.2513 0.7488 0.7521; 0.7497 0.2503 0.2484; 0.7522 0.2487 0.7507; 0.7470 0.7486 0.2490; 0.7496 0.7476 0.7507", "Al": "0.2504 0.7497 0.2498", "O": "0.2694 0.2413 0.9996; 0.9994 0.2447 0.2324; 0.2486 0.9982 0.2606; 0.2249 0.2529 0.5005; 0.9991 0.2615 0.7699; 0.2327 0.0007 0.7385; 0.2441 0.7566 0.0014; 0.0019 0.7573 0.2601; 0.2469 0.5013 0.2441; 0.2531 0.7466 0.4983; 0.9991 0.7433 0.7397; 0.2598 0.4997 0.7556; 0.7295 0.2695 0.0006; 0.5003 0.2523 0.2718; 0.7488 0.0006 0.2323; 0.7759 0.2248 0.5002; 0.4989 0.2387 0.7289; 0.7626 0.0007 0.7687; 0.7572 0.7305 0.9996; 0.4987 0.7475 0.2450; 0.7538 0.4996 0.2711; 0.7482 0.7752 0.5002; 0.5002 0.7626 0.7555; 0.7387 0.5009 0.7278"}}, "notes_on_the_results": {"doubts": ["In r²SCAN+rVV10, PBEsol and the LDA the cell is polar, so its permittivity may be a frozen ferroelectric's, and far from that at room temperature."]}, "run_times": ["a search with the learned potential PET-MAD, 3 runs (20 to 40 atoms): 97 to 215 s each on 16 vCPUs (AMD EPYC, Intel Xeon).", "PBEsol relaxation in VASP, 3 runs (40 atoms): 273 to 974 s each on 32 vCPUs (AMD EPYC, Intel Xeon).", "PBEsol forces on displaced atoms in VASP, 13 runs (40 atoms): 1,283 to 2,573 s each on 32 vCPUs (AMD EPYC, Intel Xeon).", "r²SCAN+rVV10 relaxation in VASP, 2 runs (40 atoms): 799 to 1,286 s each on 32 vCPUs (AMD EPYC, Intel Xeon).", "PBEsol permittivity and Born charges by perturbation theory in VASP, 2 runs (40 atoms): 1,496 to 2,281 s each on 32 vCPUs (AMD EPYC).", "r²SCAN+rVV10 forces on displaced atoms in VASP, 8 runs (40 atoms): 562 to 1,470 s each on 32 vCPUs (AMD EPYC, Intel Xeon).", "r²SCAN+rVV10 relaxation under constant forces in VASP, 6 runs (40 atoms): 761 to 1,574 s each on 32 vCPUs (AMD EPYC).", "r²SCAN+rVV10 levels on a fine mesh in VASP (40 atoms): 1,202 s on 32 vCPUs (AMD EPYC).", "PBEsol relaxation under constant forces in VASP, 2 runs (40 atoms): 505 to 663 s each on 32 vCPUs (AMD EPYC, Intel Xeon).", "PBEsol levels on a fine mesh in VASP, 2 runs (40 atoms): 431 to 593 s each on 32 vCPUs (AMD EPYC, Intel Xeon).", "LDA relaxation in VASP (40 atoms): 576 s on 32 vCPUs (AMD EPYC).", "LDA forces on displaced atoms in VASP, 3 runs (40 atoms): 1,285 to 2,132 s each on 32 vCPUs (AMD EPYC).", "LDA permittivity and Born charges by perturbation theory in VASP (40 atoms): 2,057 s on 32 vCPUs (AMD EPYC).", "LDA relaxation under constant forces in VASP, 2 runs (40 atoms): 575 to 595 s each on 32 vCPUs (AMD EPYC).", "LDA levels on a fine mesh in VASP (40 atoms): 507 s on 32 vCPUs (AMD EPYC).", "HSE06 single point in VASP, 3 runs (20 to 40 atoms): 255 to 1,236 s each on 32 vCPUs (AMD EPYC).", "dielectric-dependent hybrid single point in VASP (40 atoms): 1,044 s on 32 vCPUs (Intel Xeon).", "PBEsol relaxation in VASP, 6 runs (20 atoms): 97 to 380 s each on 16 vCPUs (AMD EPYC, Intel Xeon).", "PBEsol forces on displaced atoms in VASP, 4 runs (20 atoms): 868 to 1,289 s each on 16 vCPUs (AMD EPYC, Intel Xeon).", "r²SCAN+rVV10 relaxation in VASP, 3 runs (20 atoms): 293 to 1,237 s each on 16 vCPUs (AMD EPYC).", "PBEsol permittivity and Born charges by perturbation theory in VASP, 2 runs (20 atoms): 805 to 1,308 s each on 16 vCPUs (AMD EPYC).", "r²SCAN+rVV10 forces on displaced atoms in VASP, 5 runs (20 atoms): 537 to 840 s each on 16 vCPUs (AMD EPYC).", "LDA relaxation in VASP, 2 runs (20 atoms): 229 to 856 s each on 16 vCPUs (AMD EPYC).", "LDA forces on displaced atoms in VASP, 3 runs (20 atoms): 135 to 360 s each on 16 vCPUs (AMD EPYC).", "PBEsol levels on a fine mesh in VASP, 2 runs (20 atoms): 130 to 176 s each on 16 vCPUs (AMD EPYC)."]}